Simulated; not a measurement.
{"formula": "Cs3KAg2As2", "space_group": "Pm", "property": "effective masses", "method": {"name": "r²SCAN+rVV10 without spin–orbit coupling or phonons, as the bare bands' conductivity masses, averaged over each edge's carriers at 300 K", "program": "The DFT code and BoltzTraP2 26.3.1", "known_error": "In our tests against HSE06 with spin–orbit coupling, r²SCAN's mean masses were 8% off for the electrons of 12 semiconductors and 13% off for the holes of nine, which were mostly too light."}, "notes": ["A carrier's mass is the harmonic mean over directions.", "The distance to the next band is the least at one k-point, among the states within 0.1 eV of the edge.", "The remaining notes are on the crystal's structure and ground state.", "The gap in r²SCAN+rVV10 is typically 20 to 30% too narrow, by our tests."], "structure": {"cell": {"a": 6.524, "b": 6.23, "c": 7.017, "beta": 106.62}, "sites": [["Cs", "1a", 0, 0, 0], ["Cs", "1a", 0.3591, 0, 0.6707], ["Cs", "1b", 0.0927, 0.5, 0.3605], ["K", "1b", 0.7442, 0.5, 0.6817], ["Ag", "2c", 0.5479, 0.2476, 0.1888], ["As", "1a", 0.7886, 0, 0.4426], ["As", "1b", 0.3296, 0.5, 0.9254]], "relaxed_in": "r²SCAN+rVV10", "starting_structure": "a calculated one from the Open Quantum Materials Database"}, "values": {"electron_mass_mₑ": 0.45, "electron_masses_by_direction_mₑ": {"along b": 0.31, "at 12° from a": 0.51, "at 12° from the normal to the ab plane": 0.69}, "electron_density_of_states_mass_mₑ": 0.65, "effective_density_of_conduction_states_at_300_K_per_cm3": 1.3e+19, "conduction_bottom_at": "Γ", "distance_to_the_next_conduction_band_eV": 0.37, "hole_mass_mₑ": 2.4, "hole_masses_by_direction_mₑ": {"at 11° from [10−1]": 1.5, "at 7° from [101]": 3.0, "along b": 4.0}, "hole_density_of_states_mass_mₑ": 2.4, "effective_density_of_valence_states_at_300_K_per_cm3": 9.4e+19, "valence_top_at": "Γ", "distance_to_the_next_valence_band_eV": 0.35}, "ground_state": {"method": "r²SCAN+rVV10", "program": "dft", "energy_above_hull_meV_per_atom": 14, "magnetic_order": "none"}, "run_times": {"this_property": ["r²SCAN+rVV10 single point with band energies, 6 runs (8 atoms, 36 k-points): from 9 s (bands at 63 k-points) to 49 s (bands at 320 k-points) on 16 vCPUs (Intel Xeon), summing to 2.6 min.", "BoltzTraP2, band interpolation and Boltzmann transport (8 atoms, 6 bands, 693 irreducible k-points): 25 s on 4 vCPUs (AMD EPYC).", "Together these used 44 vCPU-minutes."]}}